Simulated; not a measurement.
{"formula": "Y4CTe2", "space_group": "C2/m", "property": "relaxed structure and formation energy", "method": {"name": "r²SCAN+rVV10", "program": "dft"}, "notes": ["A learned potential took the relaxation's first steps, and DFT finished it. No distortion of lower symmetry was looked for, except any that an order of spins or orbitals brings, so the crystal may be unstable against one.", "In our tests the cohesive energies of 22 transition metals missed by 0.4 eV per atom on average, and a compound carries its elements' errors in proportion.", "The states at the Fermi level are averaged over about 0.1 eV.", "A label such as Y1 counts that element's sites, in the structure's order.", "Our list of phases has no other structure of this formula, so none was compared."], "values": {"formation_energy_eV_per_atom": -1.094, "energy_above_hull_meV_per_atom": 22, "cohesive_energy_eV_per_atom": 5.39, "band_gap_eV": 0.0, "states_at_fermi_level_per_eV_per_atom": 0.29, "unenhanced_sommerfeld_coefficient_mJ_per_K2_per_mol_of_atoms": 0.68, "density_g_per_cm3": 5.96, "volume_Å3_per_atom": 24.78, "magnetic_order": "antiferromagnetic", "kind_of_order_is_decided_in_this_method": true, "net_moment_μB_per_formula_unit": 0.0, "formation_energy_with_spin_orbit_eV_per_atom": -1.089, "band_gap_with_spin_orbit_eV": 0.0, "states_at_fermi_level_with_spin_orbit_per_eV_per_atom": 0.29, "dimensions_of_bonding": 3, "is_polar": false, "nearest_neighbours_Å": {"Y–C": 2.44, "Y–Te": 3.13}, "neighbours": {"Y1": "1 C at 2.44 Å, 5 Te (2 at 3.25, 2 at 3.27 and 1 at 3.45 Å) and 4 Y (2 at 3.43 and 2 at 3.56 Å) [distorted YCTe₅ trigonal prism]", "Y2": "2 C at 2.50 Å (102° apart), 3 Te (2 at 3.13 and 1 at 3.14 Å) and 7 Y at 3.14 to 3.68 Å", "C": "6 Y (2 at 2.44 and 4 at 2.50 Å)", "Te": "8 Y at 3.13 to 3.45 Å"}, "lowest_mixture_of_other_formulas": [{"formula": "Y3CTe", "space_group": "Cmcm", "share_of_atoms": 0.595, "formation_energy_eV_per_atom": -0.928, "structure_is_by_analogy": true}, {"formula": "Y6CTe5", "space_group": "C2/m", "share_of_atoms": 0.286, "formation_energy_eV_per_atom": -1.436, "structure_is_from": "Alexandria"}, {"formula": "Y3Te2", "space_group": "Pnma", "share_of_atoms": 0.119, "formation_energy_eV_per_atom": -1.281, "structure_is_from": "Alexandria"}], "energy_above_that_mixture_meV_per_atom": 22}, "structure": {"cell": {"a": 12.153, "b": 3.89, "c": 8.199, "beta": 116.47}, "sites": [["Y", "4i", 0.061, 0, 0.3267], ["Y", "4i", 0.3588, 0, 0.9473], ["C", "2a", 0, 0, 0], ["Te", "4i", 0.3425, 0, 0.3195]], "relaxed_in": "r²SCAN+rVV10", "before_relaxation": {"source": "a calculated one from the Alexandria database", "space_group": "C2/m", "cell": {"a": 12.211, "b": 3.912, "c": 8.248, "beta": 116.5}, "sites": [["Y", "4i", 0.0598, 0, 0.3262], ["Y", "4i", 0.3593, 0, 0.9481], ["C", "2a", 0, 0, 0], ["Te", "4i", 0.3422, 0, 0.3205]]}}, "notes_on_the_results": {"notes": ["The values with spin–orbit coupling rest on a further run, with no atom moved and the spins started along c. All the others leave it out. The coupling's change in the states at the Fermi level is only rough, above all near a band's edge, since its tetrahedra aren't corrected for the bands' curvature.", "The hull is built from a list of measured and predicted phases of these elements, in the same method. Most of those were relaxed by a learned potential and then loosely by DFT, which in a few left the potential's cell as it was. Unlike the crystal, the competing phases and elements weren't searched for opposed orders of spins that no one atom holds, which could lower some of them.", "Through its 1 C and 5 Te, Y1 shares a face with 1 Y, edges with 12 Y, and corners with 12 Y (Y–C/Te–Y 121 to 180°). Through its 2 C and 3 Te, Y2 shares edges with 11 Y, and corners with 9 Y (Y–C/Te–Y 121 to 180°).", "The formation energy is relative to hcp Y (ferromagnetic in r²SCAN+rVV10, unlike the real metal; the moments lower that metal by about 40 meV per Y atom), graphite and trigonal Te.", "The relaxed crystal is itself among the listed phases, one from Alexandria.", "Each spin is spread over several atoms or lies between them. The spin density's absolute value adds up to 1.30 μB per formula unit, and the moments within atomic spheres, without their signs, to 0.25. The state that counts as parallel spins has a net moment of 0.57 μB per formula unit. DFT often gives a metal weak moments that the real one lacks, so this one's may not be real.", "It has no gap, as the valence and conduction bands overlap, by at least 0.45 eV.", "With spin–orbit coupling it has no gap, as the valence and conduction bands overlap by at least 0.44 eV. Without it there is none, as they overlap by at least 0.45 eV. The two overlaps come from different k-points, so a change in them needn't all be the coupling's."], "on_the_method": {"known_error": "On compounds with a large volume per atom in our tests, it missed measured formation enthalpies by 0.06 eV per atom and volumes by 1.7% on average. Its competing phases and elements may have used any of our builds. Put on one zero, their energies agreed within 0.13 meV per atom in nine of ten, but about one magnetic run in fifty ended in another state."}}, "run_times": {"relaxation_and_ground_state": ["The learned potential PET-MAD, first guess at the structure, which DFT may not use (7 atoms): 15 s on 4 vCPUs (AMD EPYC).", "r²SCAN+rVV10 single point, 2 runs (7 atoms): 8 s (200 k-points, light settings) and 13 s (54 k-points, spin-polarised) on 4 vCPUs (AMD EPYC).", "r²SCAN+rVV10 single point, 10 runs: from 7 s (7 atoms, 200 k-points, spin-polarised, light settings) to 22 s (7 atoms, 525 k-points, spin-polarised) on 16 vCPUs (AMD EPYC), summing to 2.0 min.", "r²SCAN+rVV10 relaxation, 2 runs (7 atoms, 240 k-points, 6 steps): 9 s and 27 s (spin-polarised) on 16 vCPUs (AMD EPYC).", "r²SCAN+rVV10 single point, 23 runs (spin-polarised): from 24 s (7 atoms, 120 k-points, light settings) to 3.3 min (14 atoms, 288 k-points) on 4 vCPUs (Intel Xeon), summing to 24 min.", "r²SCAN+rVV10 relaxation (14 atoms, 288 k-points, spin-polarised, 6 steps): 57 s on 16 vCPUs (Intel Xeon).", "r²SCAN+rVV10 single point with band energies (14 atoms, 288 k-points, bands at 193 k-points, spin-polarised): 1.7 min on 16 vCPUs (Intel Xeon).", "r²SCAN+rVV10 single point with band energies, 2 runs (14 atoms, 288 k-points, bands at 24 k-points, spin-polarised): 2.2 to 2.8 min each on 4 vCPUs (Intel Xeon).", "r²SCAN+rVV10 single point with density of states (14 atoms, 70 k-points, 560-point k-mesh for the density of states, spin-polarised): 29 s on 16 vCPUs (Intel Xeon).", "r²SCAN+rVV10+SOC single point with density of states (14 atoms, 70 k-points, 560-point k-mesh for the density of states): 8.3 min on 16 vCPUs (Intel Xeon).", "r²SCAN+rVV10+SOC single point with band energies (14 atoms, 70 k-points, bands at 16 k-points): 45 min on 4 vCPUs (Intel Xeon).", "Together these used 8.7 vCPU-hours."]}}